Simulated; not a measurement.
{"formula": "Na2PbGeBr6", "space_group": "R3", "property": "relaxed structure and formation energy", "method": {"name": "r²SCAN+rVV10", "program": "dft"}, "notes": ["The values with spin–orbit coupling rest on a further run, with no atom moved. All the others leave it out. In our tests on four compounds of Pb, formation energies lay 0.12 eV per atom below measured enthalpies on average without the coupling, and 0.03 below with it.", "The hull is built from a list of measured and predicted phases of these elements, in the same method. Most of those were relaxed by a learned potential and then loosely by DFT, which in a few left the potential's cell as it was.", "Without spin–orbit coupling, which lowers free atoms of Tl, Pb, Bi and Po, the cohesive energy is too high.", "A label such as Na1 counts that element's sites, in the structure's order.", "The formation energy is relative to bcc Na, fcc Pb, diamond Ge and solid Br₂.", "Our list of phases has no other structure of this formula, so none was compared.", "Without spin–orbit coupling, the gap in r²SCAN+rVV10 of a halide of Tl or Pb is typically about 10% too narrow.", "With spin–orbit coupling a gap in r²SCAN+rVV10 is usually too narrow, so it needn't be nearer the real one than the gap without."], "values": {"formation_energy_eV_per_atom": -1.171, "energy_above_hull_meV_per_atom": 35, "cohesive_energy_eV_per_atom": 3.0, "band_gap_eV": 2.58, "gap_is_direct": false, "least_direct_gap_eV": 2.61, "density_g_per_cm3": 4.36, "volume_Å3_per_atom": 30.68, "magnetic_order": "none", "formation_energy_with_spin_orbit_eV_per_atom": -1.141, "band_gap_with_spin_orbit_eV": 1.93, "least_direct_gap_with_spin_orbit_eV": 1.95, "dimensions_of_bonding": 3, "is_polar": true, "nearest_neighbours_Å": {"Ge–Br": 2.78, "Na–Br": 2.88, "Pb–Br": 3.01}, "neighbours": {"Na1": "6 Br (3 at 2.88 and 3 at 2.98 Å) [NaBr₆ octahedron, angles 83 to 99°]", "Na2": "6 Br (3 at 2.89 and 3 at 3.01 Å) [NaBr₆ octahedron, angles 78 to 101°]", "Pb": "6 Br (3 at 3.01 and 3 at 3.03 Å) [PbBr₆ octahedron, angles 84 to 98°]", "Ge": "6 Br (3 at 2.78 and 3 at 2.84 Å) [GeBr₆ octahedron, angles 85 to 95°]", "Br1": "1 Ge at 2.78 Å, 2 Na at 2.88 and 3.01 Å and 1 Pb at 3.01 Å", "Br2": "1 Ge at 2.84 Å, 2 Na at 2.89 and 2.98 Å and 1 Pb at 3.03 Å"}, "shortest_distances_of_other_pairs_Å": {"Na–Pb": 3.78, "Na–Ge": 3.81}, "lowest_mixture_of_other_formulas": [{"formula": "NaBr", "space_group": "Fm-3m", "share_of_atoms": 0.4, "formation_energy_eV_per_atom": -1.8, "structure_is_from": "the Materials Project"}, {"formula": "GeBr2", "space_group": "P2_1/c", "share_of_atoms": 0.3, "formation_energy_eV_per_atom": -0.563, "structure_is_from": "the Materials Project"}, {"formula": "PbBr2", "space_group": "Pnma", "share_of_atoms": 0.3, "formation_energy_eV_per_atom": -1.055, "structure_is_from": "the Materials Project"}], "energy_above_that_mixture_meV_per_atom": 35}, "structure": {"cell": {"a": 7.317, "c": 19.854}, "sites": [["Na", "3a", 0, 0, 0], ["Na", "3a", 0, 0, 0.4928], ["Pb", "3a", 0, 0, 0.1905], ["Ge", "3a", 0, 0, 0.6848], ["Br", "9b", 0.01, 0.7073, 0.5975], ["Br", "9b", 0.0221, 0.341, 0.7599]], "relaxed_in": "r²SCAN+rVV10", "before_relaxation": {"source": "a calculated one from the Alexandria database", "space_group": "R3", "cell": {"a": 7.505, "c": 20.149}, "sites": [["Na", "3a", 0, 0, 0], ["Na", "3a", 0, 0, 0.4929], ["Pb", "3a", 0, 0, 0.1908], ["Ge", "3a", 0, 0, 0.6853], ["Br", "9b", 0.002, 0.7092, 0.6019], ["Br", "9b", 0.0293, 0.346, 0.7636]]}}, "notes_on_the_results": {"notes": ["DFT reaches this structure both by itself and after a learned potential has taken the relaxation's first steps. No distortion of lower symmetry was looked for, except any that an order of spins or orbitals brings, so the crystal may be unstable against one.", "Through its 6 Br, Na1 shares a face with 1 Pb, edges with 3 Ge, and corners with 6 Na (Na–Br–Na 128 to 136°) and 3 Pb. Through its 6 Br, Na2 shares a face with 1 Ge, edges with 3 Pb, and corners with 6 Na (Na–Br–Na 128 to 136°) and 3 Ge. Through its 6 Br, Pb shares a face with 1 Na, edges with 3 Na, and corners with 3 Na and 6 Ge. Through its 6 Br, Ge shares a face with 1 Na, edges with 3 Na, and corners with 3 Na and 6 Pb.", "No moments survive from a start with parallel spins.", "The band gap is indirect, from Γ to the zone-boundary point k = (0, 0.5, 1). The least direct gap lies at Γ. Here k is in the reciprocal axes of the conventional cell."], "on_the_method": {"known_error": "On compounds with a large volume per atom in our tests, it missed measured formation enthalpies by 0.06 eV per atom and volumes by 1.7% on average. Its competing phases and elements may have used any of our builds. Put on one zero, their energies agreed within 0.13 meV per atom in nine of ten, but about one magnetic run in fifty ended in another state."}}, "run_times": {"relaxation_and_ground_state": ["The learned potential PET-MAD, first guess at the structure, which DFT may not use (10 atoms): 15 s on 4 vCPUs (Intel Xeon).", "r²SCAN+rVV10 single point, 4 runs (10 atoms): from 6 s (3×3×3 k-mesh, spin-polarised) to 18 s (5×5×5 k-mesh) on 4 vCPUs, summing to 48 s.", "r²SCAN+rVV10 relaxation, 2 runs (10 atoms): 16 s (25 k-points, 8 steps) and 19 s (3×3×3 k-mesh, 9 steps) on 4 vCPUs (Intel Xeon).", "r²SCAN+rVV10 single point with band energies (10 atoms, 50 k-points, bands at 41 k-points): 8 s on 16 vCPUs (Intel Xeon).", "r²SCAN+rVV10 single point with band energies (10 atoms, 50 k-points, bands at 25 k-points): 8 s on 4 vCPUs (AMD EPYC).", "r²SCAN+rVV10+SOC single point with band energies, 2 runs (10 atoms, 25 k-points): 8 s (bands at 10 k-points) and 10 s (with a search for the band edges over many further k-points) on 16 vCPUs (Intel Xeon).", "Together these used 14 vCPU-minutes."]}}